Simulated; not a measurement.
{"formula": "BiCu(PO4)2", "space_group": "P2_1/m", "property": "refractive index and optical absorption", "method": {"name": "r²SCAN by independent particles, moved to HSE06's gap, without excitons, local fields, phonons or spin–orbit coupling", "program": "dft", "known_error": "Our tests don't cover a spectrum that fails its checks."}, "notes": ["The remaining notes are on the crystal's structure and ground state.", "r²SCAN binds monovalent Cu in oxides too weakly against divalent Cu and the metal, by about 0.1 eV for each Cu atom in our test against measurement. So it makes Cu₂O unstable against CuO and Cu, though the real one is stable.", "r²SCAN can choose the wrong magnetic order, or give one to a crystal that really has none."], "caution": "Some of these results are doubtful; see the notes after them.", "structure": {"cell": {"a": 4.942, "b": 6.312, "c": 9.991, "beta": 96.9}, "sites": [["Bi", "2e", 0.0947, 0.25, 0.3006], ["Cu", "2e", 0.3467, 0.25, 0.7996], ["P", "2e", 0.5982, 0.25, 0.0962], ["P", "2e", 0.829, 0.25, 0.5947], ["O", "2e", 0.1383, 0.25, 0.6278], ["O", "2e", 0.2967, 0.25, 0.1173], ["O", "2e", 0.6201, 0.25, 0.9463], ["O", "2e", 0.7624, 0.25, 0.4407], ["O", "4f", 0.3063, 0.56, 0.3415], ["O", "4f", 0.2413, 0.5597, 0.8303]], "relaxed_in": "r²SCAN", "starting_structure": "a calculated one from the Materials Project"}, "values": {"refractive_index_at_589_nm": null, "onset_of_direct_absorption_at_1_per_μm_eV": null}, "ground_state": {"method": "r²SCAN", "program": "dft", "energy_above_hull_meV_per_atom": 109, "magnetic_order": "antiferromagnetic"}, "notes_on_the_results": {"notes": ["The unshifted direct gap is under 0.15 eV. The dipoles grow as one over that gap, and a shift doesn't shrink them, so the absorption near the edge can be far too high. So none of the figures in these notes is given as a value.", "Optical spectrum by independent particles, in the DFT code with r²SCAN, without excitons, local fields, phonons or spin–orbit coupling. Every transition is moved up by 0.75 eV, which makes the least direct gap 0.84 eV, as in HSE06. The band gap in HSE06 is 0.80 eV, and without phonons nothing is absorbed between the two.", "The transition across r²SCAN's least direct gap is weak: its Kane energy 2|p|²/m is 0.24 eV, as a mean over polarisations. No transition at that point up to 3.0 eV higher has a mean Kane energy of 1 eV. But absorption is strong just above that gap, from transitions at other k-points, so this one doesn't describe the edge, which is given no Kane energy.", "Averaged over polarisations, absorption reaches 1 per μm (10⁴ cm⁻¹) at 0.84 eV, which is 0.04 eV above the band gap of 0.80 eV, and 10 per μm at 0.84 eV. At 589 nm (2.10 eV) it is 22 per μm.", "The polarisations' onsets lie close together: their spread, from where one reaches 1 per μm to where all do, is 0.02 eV.", "Up to 8 eV, the mean ε₂, smoothed by 0.1 eV, has peaks of 49 at 1.0 eV and 1.6 at 4.0 eV.", "With the ions held, the mean permittivity is 17.22 in the static limit, for a long-wave index of 4.15 and a birefringence of 3.872. At 589 nm the mean refractive index is 1.10 (0.38 at 4° from b, 1.88 nearly perpendicular to the ab plane and 2.03 at 8° from a), with a birefringence of 1.653. That photon's energy lies above the direct gap, so the index there is the real part of a complex one, and can change fast with the wavelength. The mean index rises by 0.6862 from 656 to 486 nm, for an Abbe number of 0.1, which doesn't count, since the crystal absorbs at or near those wavelengths.", "Sunlight (AM1.5G) offers 54.5 mA/cm² above the band gap of 0.80 eV, of which a film 500 nm thick on a mirror, with no reflection at its front, absorbs 52.6. With only the radiative loss of a perfect absorber with that gap, the film's efficiency would be 25.0%.", "The shift exceeds the gap that it corrects, so the strength of the absorption near the edge is uncertain. In a magnet one shift for all transitions is crude, and those within an ion's own shell, which colour many such crystals, are missing. Its magnetic order, with its orbitals, has less symmetry than the given structure, and so adds to any difference between polarisations. Domains, or warmth, would average that part out. Local fields, which are strong in a molecule or a molecular ion, would lower the index most along its bonds, and can halve the birefringence. With Bi, spin–orbit coupling could lower the edge by anything from almost nothing to about 1.2 eV, and no value from this spectrum is corrected for that. If p, d or f levels of Bi form a band edge, spin–orbit coupling mixes them, which can brighten a weak or forbidden transition, though not one that parity forbids.", "The remaining notes are on the crystal's structure and ground state.", "In its magnetic order, a distortion strains the crystal by up to 0.2% and shifts atoms by up to 0.05 Å, which is averaged out in the structure that is given.", "The ground state's band edges weren't searched for again with spin–orbit coupling, so its gap with that may be too wide.", "Without a U, the gap in r²SCAN of a compound with moments on an open d shell can be several times too narrow."]}, "run_times": {"this_property": ["HSE06 single point with band energies, 6 runs (48 atoms, 18 k-points, spin-polarised): from 89 s to 2.5 min (both of those: bands at 11 k-points) on 32 vCPUs, summing to 12 min.", "PBEsol+U single point, 2 runs (48 atoms, 6 k-points, spin-polarised): 17 to 18 s each on 4 vCPUs (AMD EPYC).", "PBEsol+U search for the lowest filling of the orbitals (48 atoms, 6 k-points, spin-polarised, light settings): 80 s on 4 vCPUs (AMD EPYC).", "r²SCAN single point with independent-particle optics (48 atoms, 144 k-points, 320 bands, k·p interpolation between the k-points, spin-polarised): 15 min on 16 vCPUs (Intel Xeon).", "r²SCAN single point with independent-particle optics (48 atoms, 144 k-points, 1 k-point for the optics, 55 empty bands, spin-polarised): 4.6 min on 16 vCPUs (Intel Xeon).", "Together these used 12 vCPU-hours."]}}